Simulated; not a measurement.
{"formula": "Ca2LaAu2", "space_group": "P4/mbm", "property": "orbital make-up of the electronic states", "method": {"name": "r²SCAN, with Löwdin's projections of the states", "program": "our DFT code", "known_error": "In our tests on 61 crystals, our DFT code and VASP agreed within 0.05 eV on a centre and 1 point on a share nine times in ten, but another choice of orbitals often changes a share by 10 to 60% of itself, and typically moves a centre by 0.1 eV, or by 0.3 for an early metal's d and 0.7 for a metal's p."}, "notes": ["Our DFT code projects the states on free atoms' orbitals, made orthogonal by Löwdin's method, and our own script averages over energy, so counts and shares are approximate.", "A shell's centre is the mean energy of the middle 80% of its filled states, over all its element's atoms, and its marks are the means around their 10% and 90% points. Its count includes its share of the bonds, so a formally empty shell has one too.", "Energies are from the Fermi level, and states are counted down to −12 eV, or −17 for La 5d. A shell may have gaps between its marks, so its centre is a mean and needn't be a level. Weight in a distant band can pull a mark far out, and the centre too.", "Densities of states are of both spins, and are converged to about 5%, except beside narrow peaks and in dips. Those at the Fermi level are averaged over about 0.1 eV, so beside a steep edge they take in its tail.", "The rest of the states lies in shells that aren't named, such as most elements' outer s, or in no orbital, as between the atoms. Most metals' empty p shells aren't projected on, so their neighbours' counts and shares take in part of that weight.", "The empty d shell of Ca is projected on for the shares, and not for the counts.", "The d shells of Ca and La are wide enough to take in part of the neighbours' states, so their weight in the filled states and at the Fermi level can be too high.", "The f shell of La is empty in the free atom, so its count is mixed in from other states, and its weight in the filled states and at the Fermi level depends much on the projection.", "These states are calculated without spin–orbit coupling, which would split Au 5d."], "structure": {"cell": {"a": 7.916, "c": 4.464}, "sites": [["Ca", "4g", 0.1612, 0.6612, 0], ["La", "2b", 0, 0, 0.5], ["Au", "4h", 0.3691, 0.8691, 0.5]], "relaxed_in": "r²SCAN", "starting_structure": "a calculated one from the Alexandria database"}, "values": {"filled_shells": {"La 5d": {"electrons_per_atom": 2.7, "centre_eV": -1.61, "lower_mark_eV": -5.0, "upper_mark_eV": -0.2}, "La 4f": {"electrons_per_atom": 0.1, "centre_eV": -2.3, "lower_mark_eV": -5.0, "upper_mark_eV": -0.1}, "Au 5d": {"electrons_per_atom": 9.7, "centre_eV": -4.81, "lower_mark_eV": -5.4, "upper_mark_eV": -4.2}}, "states_at_the_fermi_level_per_eV_per_atom": 0.71, "mean_states_per_eV_per_atom_in_ranges_from_the_fermi_level": {"−1.5 to 0 eV": 0.56, "−0.3 to 0 eV": 0.73, "0 to 0.3 eV": 0.6, "0 to 1.5 eV": 0.98}, "shares_at_the_fermi_level_percent": {"La 5d": 41, "Ca 3d": 23, "La 4f": 3, "Au 5d": 3, "the rest": 31}, "states_at_the_fermi_level_per_eV_per_atom_of_its_element": {"Ca 3d": 0.4, "La 5d": 1.45, "La 4f": 0.11, "Au 5d": 0.046}}, "ground_state": {"method": "r²SCAN", "program": "our DFT code", "energy_above_hull_meV_per_atom": 50, "magnetic_order": "none"}, "notes_on_the_results": {"notes": ["Within 1.5 eV of the Fermi level the density of states, per eV and atom and averaged over about 0.1 eV, is highest (1.41) at +0.80 eV. Within 1.5 eV of the Fermi level it is lowest (0.21) at −0.90 eV."]}, "run_times": {"this_property": ["Our DFT code, r²SCAN single point with density of states, 2 runs (10 atoms, 200 k-points, 1,215-point k-mesh for the density of states): 25 to 27 s each on 16 vCPUs (AMD EPYC).", "Of these, the runs added for the analysis of the shells (methods run: r²SCAN) used 6.7 vCPU-minutes.", "Of these, the runs added for the analysis of the Fermi level (methods run: r²SCAN) used 7.2 vCPU-minutes.", "A calculation may also rest on runs that weren't added for it."]}}